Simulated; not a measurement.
{"material": "amorphous Si₃₇Sb₂₀Te₄₃", "nominal_atomic_percent": {"Sb": 20.0, "Si": 37.0, "Te": 43.0}, "how_its_cells_were_made": "A learned potential (a NEP) cooled 6 melts of about 100 atoms (starting temperature 1200 K) at 0.7 K/ps, under 0.3 GPa, and another, PET-MAD, annealed them. VASP, in r²SCAN+rVV10 without spin, then relaxed each glass's atoms and volume at 0 K. The melts were cooled under a load, which was chosen to bring six trial glasses near their measured densities. So fast a quench leaves more disorder than a real glass has, and the composition may really crystallise or unmix.", "cell": "Number 2 of 6. One cell's values scatter about the glass's.", "atoms_in_the_cell": {"Sb": 20, "Si": 37, "Te": 43}, "structure": {"method": "A learned potential's quench, last relaxed in r²SCAN+rVV10 by our DFT code.", "cubic_cell_side_angstrom": 14.846, "positions_angstrom": {"Sb": [[1.18, 10.65, 14.84], [14.15, 9.22, 6.03], [9.73, 9.27, 11.09], [10.79, 0.65, 0.21], [3.38, 4.84, 4.07], [2.24, 13.92, 12.11], [10.03, 8.28, 5.52], [5.36, 9.83, 0.66], [13.74, 13.27, 2.25], [6.06, 9.24, 3.41], [1.72, 7.55, 3.54], [9.55, 11.53, 7.6], [13.91, 8.13, 13.5], [12.22, 9.39, 1.28], [12.05, 12.19, 6.22], [4.04, 2.76, 11.78], [9.89, 9.97, 3.16], [7.6, 6.12, 8.63], [13.33, 1.72, 6.04], [0.79, 7.53, 9.47]], "Si": [[5.57, 1.57, 3.03], [10.17, 6.39, 2.3], [9.11, 3.12, 9.11], [9.32, 0.48, 6.85], [6.37, 5.37, 6.5], [9.79, 4.95, 7.79], [3.17, 0.84, 0.43], [12.25, 3.74, 2.45], [3.65, 9.01, 4.54], [14.07, 13.07, 7.72], [0.48, 9.99, 10.46], [11.94, 3.69, 4.87], [12.47, 7.51, 4.99], [0.35, 5.17, 6.4], [12.52, 1.68, 8.62], [12.35, 7.21, 2.67], [10.26, 1.1, 8.95], [3.46, 11.63, 1.01], [3.98, 14.72, 3.58], [8.61, 12.47, 11.47], [8.41, 2.25, 5.49], [7.15, 9.26, 10.49], [12.04, 5.48, 8.26], [4.05, 12.45, 3.13], [13.17, 3.79, 9.42], [12.42, 6.75, 11.86], [9.94, 0.99, 11.31], [6.45, 3.07, 6.4], [3.52, 8.11, 12.48], [4.69, 2.59, 4.96], [4.75, 2.46, 0.98], [1.16, 7.39, 6.1], [9.77, 4.16, 5.53], [12.97, 7.18, 9.61], [12.91, 5.47, 6.06], [9.14, 6.1, 4.36], [3.32, 8.14, 6.73]], "Te": [[3.34, 7.89, 0.14], [11.0, 13.0, 1.47], [14.06, 14.78, 9.61], [3.69, 9.44, 8.81], [3.95, 5.67, 7.15], [13.36, 10.44, 12.01], [0.73, 3.97, 8.64], [9.38, 3.44, 11.58], [6.61, 2.41, 8.86], [9.4, 10.98, 13.32], [5.99, 7.65, 12.06], [8.05, 1.09, 3.24], [10.61, 12.71, 9.89], [4.17, 0.22, 10.46], [12.56, 9.39, 8.46], [7.9, 14.73, 12.3], [7.26, 8.78, 7.99], [13.23, 4.3, 11.92], [13.21, 1.72, 1.22], [4.25, 13.53, 14.23], [6.62, 5.93, 4.02], [1.14, 11.54, 8.5], [1.96, 6.26, 11.74], [1.76, 0.52, 2.48], [3.9, 0.39, 6.01], [10.14, 4.2, 1.09], [11.21, 14.73, 5.19], [13.94, 5.49, 1.74], [3.1, 4.3, 1.23], [6.52, 12.04, 3.26], [0.32, 14.0, 5.7], [2.6, 10.51, 11.98], [7.67, 13.48, 6.82], [14.78, 13.23, 14.43], [1.02, 3.43, 4.73], [12.0, 0.11, 12.55], [14.55, 10.46, 2.7], [9.91, 6.83, 12.4], [8.98, 8.23, 1.07], [2.71, 11.37, 4.95], [6.42, 11.66, 10.47], [1.79, 1.85, 13.39], [6.12, 2.83, 13.76]]}}, "density": {"method": "The volume that VASP's r²SCAN+rVV10 gave after the learned potential's quench.", "known_error": "It was about 4% under the measured density in 32 chalcogenide glasses and films.", "g_per_cm3": 4.55}, "thermal_conductivity": {"method": "Calculated by the harmonic theory of Allen and Feldman, in r²SCAN+rVV10 without spin, by our plane-wave PAW DFT code. That relaxed the cell's atoms again at its volume, to 0.003 eV/Å, and found its force constants by perturbation theory, at 300 eV and Γ. They were interpolated to 4×4×4 wavevectors. The long-ranged forces of the Born charges are left out in this cell, where the filled and empty levels at that k-point, which may be a defect's, lie within 0.5 eV, and the levels there are smeared by 0.05 eV. A mode's diffusivity sums its couplings to the others by the heat flux, and we gave that sum's delta function a Gaussian's standard deviation of 0.39 meV, which is four spacings of the lower half of the modes. The modes have Bose–Einstein statistics, and the structure is frozen at every temperature. Anharmonicity, the long free paths of sound waves, any electrons' heat and a film's interfaces are left out.", "known_error": "It usually reads low, and it failed its check on changes. For about 35 chalcogenide glasses and films at room temperature, it gave a median of about 0.75 of the measured value, and 0.6 to 1.15 for eight in ten. Most bulk selenides read about 0.7, as did Ge₂Sb₂Te₅, the best-measured film, while one laboratory's films and two Te-rich glasses mostly read high. It followed the changes among bulk Ge–Ga–Se glasses, but among like tellurides it did worse than assuming none. Other temperatures are unchecked, and many such glasses soften or crystallise below 600 K.", "at_300_k_w_per_m_k": 0.126, "along_x_y_and_z_at_300_k_w_per_m_k": [0.127, 0.147, 0.102], "by_temperature_w_per_m_k": {"100 K": 0.114, "150 K": 0.12, "200 K": 0.123, "250 K": 0.125, "300 K": 0.126, "400 K": 0.127, "500 K": 0.127, "600 K": 0.127}}, "run_times": ["r²SCAN+rVV10 relaxation, perturbation theory and Allen–Feldman sums in our DFT code (100 atoms): 808 s on 16 vCPUs (AMD EPYC)."]}